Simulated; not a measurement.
{"formula": "Ti4CuO2", "space_group": "Cmcm", "property": "relaxed structure and formation energy", "method": {"name": "r²SCAN", "program": "dft", "known_error": "On compounds other than oxides and halides in our tests, it missed measured formation enthalpies by 0.06 eV per atom and volumes by 1.6% on average. Its competing phases and elements may have used any of our builds. Put on one zero, their energies agreed within 0.13 meV per atom in nine of ten, but about one magnetic run in fifty ended in another state."}, "notes": ["A learned potential took the relaxation's first steps, and DFT finished it. No distortion of lower symmetry was looked for, except any that an order of spins or orbitals brings, so the crystal may be unstable against one.", "The hull is built from a list of measured and predicted phases of these elements, in the same method. Most of those were relaxed by a learned potential and then loosely by DFT, which in a few left the potential's cell as it was.", "In our tests the cohesive energies of 22 transition metals missed by 0.4 eV per atom on average, and a compound carries its elements' errors in proportion.", "The states at the Fermi level are averaged over about 0.1 eV.", "A label such as Ti1 counts that element's sites, in the structure's order.", "The formation energy is relative to ω-Ti (lower in r²SCAN than its usual form), fcc Cu and O₂ molecules.", "Our list of phases has no other structure of this formula, so none was compared.", "r²SCAN binds monovalent Cu in oxides too weakly against divalent Cu and the metal, by about 0.1 eV for each Cu atom in our test against measurement. So it makes Cu₂O unstable against CuO and Cu, though the real one is stable."], "values": {"formation_energy_eV_per_atom": -1.662, "energy_above_hull_meV_per_atom": 50, "cohesive_energy_eV_per_atom": 5.71, "band_gap_eV": 0.0, "states_at_fermi_level_per_eV_per_atom": 0.55, "unenhanced_sommerfeld_coefficient_mJ_per_K2_per_mol_of_atoms": 1.3, "density_g_per_cm3": 5.69, "volume_Å3_per_atom": 11.97, "magnetic_order": "none", "dimensions_of_bonding": 3, "is_polar": false, "nearest_neighbours_Å": {"Ti–O": 2.05, "Ti–Cu": 2.49}, "neighbours": {"Ti1": "4 O at 2.14 Å, 2 Cu at 2.87 Å and 12 Ti at 2.88 to 3.15 Å", "Ti2": "2 O at 2.05 Å (150° apart), 3 Cu (2 at 2.49 and 1 at 3.16 Å) and 10 Ti (4 at 2.87, 2 at 3.12 and 4 at 3.15 Å)", "Ti3": "3 O (1 at 2.10 and 2 at 2.11 Å), 2 Cu at 2.53 Å and 10 Ti at 2.73 to 3.12 Å", "Cu": "9 Ti (6 at 2.49 to 2.53 and 3 at 2.87 to 3.16 Å) and 2 Cu at 3.12 Å", "O": "6 Ti at 2.05 to 2.14 Å [OTi₆ octahedron, angles 81 to 98°]"}, "lowest_mixture_of_other_formulas": [{"formula": "Ti4Cu2O", "space_group": "Fd-3m", "share_of_atoms": 0.5, "formation_energy_eV_per_atom": -0.97, "structure_is_from": "the Materials Project"}, {"formula": "TiO", "space_group": "P-62m", "share_of_atoms": 0.286, "formation_energy_eV_per_atom": -2.804, "structure_is_from": "the Materials Project"}, {"formula": "Ti2O", "space_group": "Pnnm", "share_of_atoms": 0.214, "formation_energy_eV_per_atom": -1.986, "structure_is_by_analogy": true}], "energy_above_that_mixture_meV_per_atom": 50}, "structure": {"cell": {"a": 3.124, "b": 10.209, "c": 10.506}, "sites": [["Ti", "4a", 0, 0, 0], ["Ti", "4c", 0, 0.4233, 0.25], ["Ti", "8f", 0, 0.2602, 0.606], ["Cu", "4c", 0, 0.1136, 0.25], ["O", "8f", 0, 0.3718, 0.0617]], "relaxed_in": "r²SCAN", "before_relaxation": {"source": "a calculated one from the Alexandria database", "space_group": "Cmcm", "cell": {"a": 3.148, "b": 10.271, "c": 10.581}, "sites": [["Ti", "4a", 0, 0, 0], ["Ti", "4c", 0, 0.4231, 0.25], ["Ti", "8f", 0, 0.2591, 0.6056], ["Cu", "4c", 0, 0.1145, 0.25], ["O", "8f", 0, 0.372, 0.0614]]}}, "notes_on_the_results": {"notes": ["Through its 4 O, Ti1 shares edges with 4 Ti, and corners with 12 Ti (Ti–O–Ti 94 to 175°). Through its 2 O, Ti2 shares corners with 10 Ti (Ti–O–Ti 87 to 162°). Through its 3 O, Ti3 shares edges with 3 Ti, and corners with 9 Ti (Ti–O–Ti 87 to 175°). That count leaves out Cu.", "No lower state came from starting with parallel or opposed spins. The first, coarse run had moments, which died in the relaxation."]}, "run_times": {"relaxation_and_ground_state": ["The learned potential PET-MAD, first guess at the structure, which DFT may not use (14 atoms): 12 s on 4 vCPUs (AMD EPYC).", "r²SCAN single point, 11 runs: from 14 s (14 atoms, 80 k-points, spin-polarised) to 92 s (28 atoms, 96 k-points, spin-polarised, light settings) on 4 vCPUs, summing to 6.2 min.", "r²SCAN relaxation, 2 runs (14 atoms, 240 k-points, spin-polarised, 6 steps): 1.9 to 2.6 min each on 4 vCPUs (Intel Xeon).", "r²SCAN single point with band energies (14 atoms, 324 k-points, bands at 240 k-points): 29 s on 4 vCPUs (Intel Xeon 6975P-C).", "Together these used 45 vCPU-minutes."]}}